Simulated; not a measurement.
{"formula": "Ba2HfO4", "space_group": "I4/mmm", "property": "phonon spectrum", "method": {"name": "harmonic phonons by finite displacements in r²SCAN", "program": "The DFT code for the forces and phonopy 4.13 for the interpolation, with our own scripts for the force constants and sums", "known_error": "In our tests of r²SCAN on insulators without moments, the highest optical frequency at Γ, without any longitudinal shift, was typically 1.3% from the measured one (91 crystals) and the entropy at 298 K 1.2% (62), with nine in ten within about 6 and 4%, but one soft polar mode was 30% too low."}, "notes": ["The force constants are from frozen waves at 10 distinct wavevectors, on a superlattice that is at least 11 Å across.", "The LO–TO splitting is from Born charges and ε∞ found by perturbation theory with r²SCAN.", "The optical frequencies at Γ are without the shift of the longitudinal modes.", "The sums over the modes are given whether or not the crystal survives to each temperature, and leave out anharmonicity and thermal expansion.", "An instability between the calculated wavevectors could be missed, as could a weak one to a uniform strain.", "The Debye temperature is that of a Debye spectrum with the same mean frequency, and can lie far from the usual one, which rests on the sound waves.", "The dispersion's lines are in the reciprocal axes of the conventional cell, and run from Γ up to the wave that doubles the primitive cell. A point with * is interpolated, which is least sure for the lowest branches, and can make a real mode imaginary. At ζ = 0 the longitudinal modes have their shift for that direction.", "Wavevectors q are in the reciprocal axes of the conventional cell.", "The values leave out spin–orbit coupling.", "The remaining notes are on the crystal's structure and ground state.", "The gap in r²SCAN is typically 20 to 30% too narrow, by our tests."], "structure": {"cell": {"a": 4.166, "c": 13.482}, "sites": [["Ba", "4e", 0, 0, 0.3524], ["Hf", "2a", 0, 0, 0], ["O", "4c", 0, 0.5, 0], ["O", "4e", 0, 0, 0.1561]], "relaxed_in": "r²SCAN", "starting_structure": "a calculated one from the Materials Project"}, "values": {"has_imaginary_modes": false, "highest_frequency_cm-1": 793, "optical_frequencies_at_gamma_cm-1": [86, 86, 104, 104, 138, 151, 165, 165, 225, 225, 227, 227, 264, 291, 439, 532, 532, 544], "highest_longitudinal_frequency_at_gamma_cm-1": 640, "frequencies_at_zone_boundary_cm-1": {"q = (0, 0, 1)": [46, 46, 73, 73, 102, 103, 103, 134, 137, 181, 181, 213, 213, 230, 230, 262, 394, 517, 532, 532, 601], "q = (1/2, 1/2, 0)": [68, 80, 83, 93, 101, 112, 122, 127, 160, 164, 164, 186, 266, 279, 354, 356, 402, 403, 476, 596, 793], "q = (1/2, 0, 1/2)": [71, 78, 80, 97, 101, 104, 127, 156, 157, 193, 195, 241, 241, 282, 293, 359, 392, 448, 492, 519, 745]}, "dispersion_cm-1": {"(ζ, 0, 0)": {"ζ = 0": [0, 0, 0, 86, 86, 104, 124, 138, 151, 165, 198, 225, 225, 227, 264, 291, 387, 439, 532, 544, 640], "ζ = 1/4*": [53, 54, 84, 85, 96, 107, 118, 133, 174, 176, 186, 223, 236, 262, 275, 333, 386, 438, 515, 532, 706], "ζ = 1/2": [70, 78, 79, 99, 101, 104, 136, 139, 160, 193, 198, 241, 244, 283, 293, 373, 379, 441, 496, 519, 745], "ζ = 3/4*": [61, 70, 73, 82, 107, 121, 128, 129, 157, 169, 194, 223, 226, 263, 291, 305, 393, 474, 499, 533, 697], "ζ = 1": [46, 46, 73, 73, 102, 103, 103, 134, 137, 181, 181, 213, 213, 230, 230, 262, 394, 517, 532, 532, 601]}, "(ζ, ζ, 0)": {"ζ = 0": [0, 0, 0, 86, 86, 104, 124, 138, 151, 165, 198, 225, 225, 227, 264, 291, 387, 439, 532, 544, 640], "ζ = 1/8*": [36, 44, 72, 82, 89, 113, 115, 137, 160, 179, 197, 222, 227, 229, 294, 304, 390, 438, 523, 543, 678], "ζ = 1/4": [64, 66, 83, 92, 92, 120, 135, 138, 170, 176, 187, 201, 237, 268, 326, 328, 394, 431, 498, 568, 738], "ζ = 3/8*": [76, 76, 87, 91, 96, 124, 125, 151, 161, 164, 171, 188, 256, 279, 343, 349, 399, 415, 482, 589, 780], "ζ = 1/2": [68, 80, 83, 93, 101, 112, 122, 127, 160, 164, 164, 186, 266, 279, 354, 356, 402, 403, 476, 596, 793]}, "(0, 0, ζ)": {"ζ = 0": [0, 0, 0, 86, 86, 104, 104, 151, 157, 165, 165, 225, 225, 227, 227, 264, 407, 532, 532, 544, 586], "ζ = 1/4*": [15, 15, 32, 85, 85, 104, 104, 148, 156, 168, 168, 222, 222, 230, 230, 264, 406, 532, 532, 538, 589], "ζ = 1/2": [29, 29, 63, 81, 81, 104, 104, 143, 152, 173, 173, 218, 218, 231, 231, 263, 402, 528, 532, 532, 595], "ζ = 3/4*": [41, 41, 76, 76, 89, 103, 103, 138, 143, 179, 179, 214, 214, 230, 230, 262, 397, 520, 532, 532, 600], "ζ = 1": [46, 46, 73, 73, 102, 103, 103, 134, 137, 181, 181, 213, 213, 230, 230, 262, 394, 517, 532, 532, 601]}}, "density_of_states": {"bin_width_cm-1": 40, "percent_of_modes": [0, 10, 18, 13, 11, 9, 5, 5, 4, 6, 2, 3, 4, 3, 2, 0, 0, 1, 2, 1]}, "mean_frequency_cm-1": 252, "mean_frequency_by_element_cm-1": {"Ba": 103, "Hf": 166, "O": 348}, "debye_temperature_of_the_mean_frequency_K": 484, "widest_gap_cm-1": 0, "zero_point_energy_meV_per_atom": 46.9, "vibrational_free_energy_meV_per_atom": {"50 K": 46, "100 K": 43, "200 K": 28, "298 K": 3, "600 K": -112, "1000 K": -323}, "vibrational_entropy_J_per_K_mol_atoms": {"50 K": 2.9, "100 K": 9.2, "200 K": 20.1, "298 K": 28.1, "600 K": 44.1, "1000 K": 56.5}, "isochoric_heat_capacity_J_per_K_mol_atoms": {"50 K": 6.0, "100 K": 12.4, "200 K": 18.7, "298 K": 21.4, "600 K": 23.9, "1000 K": 24.5}, "isochoric_specific_heat_at_298_K_J_per_g_K": 0.29, "mean_on_site_force_constant_N_per_m": {"Ba": 102, "Hf": 365, "O": 143}, "rms_displacement_along_one_axis_at_298_K_Å": {"Ba": 0.084, "Hf": 0.059, "O": 0.101}, "rms_displacement_along_one_axis_at_0_K_Å": {"Ba": 0.037, "Hf": 0.027, "O": 0.064}, "rms_displacement_by_axis_at_298_K_Å": {"Ba": {"c": 0.073, "perpendicular to c": 0.089}, "Hf": {"c": 0.067, "perpendicular to c": 0.054}, "O": {"c": 0.094, "perpendicular to c": 0.104}}}, "ground_state": {"method": "r²SCAN", "program": "dft", "energy_above_hull_meV_per_atom": 0, "magnetic_order": "none"}, "notes_on_the_results": {"notes": ["The zone's boundary is listed only where a wave doubles the cell. The softest mode there has 45% of its kinetic energy on Ba, 43% on Hf and 12% on O, and moves the atoms mostly perpendicular to c.", "The spectrum has no gap wider than 6 cm⁻¹."]}, "run_times": {"this_property": ["r²SCAN single point, 25 runs: from 6 s (7 atoms, 128 k-points) to 31 s (14 atoms, 64 k-points) on 4 vCPUs (AMD EPYC), summing to 9.6 min.", "r²SCAN single point, 24 runs (28 atoms, 32 k-points): 13 to 23 s each on 16 vCPUs (AMD EPYC), summing to 6.8 min.", "r²SCAN DFPT permittivity and Born charges with their ground state (7 atoms, 72 k-points, further k-points of its own for the field's response): 18 s on 4 vCPUs (AMD EPYC).", "phonopy, phonon spectrum and thermal properties from given force constants (7 atoms): 4 s on 4 vCPUs (AMD EPYC).", "phonopy, phonon density of states from given force constants (7 atoms): 4 s on 4 vCPUs (AMD EPYC).", "phonopy, phonon dispersion from given force constants (7 atoms): 3 s on 4 vCPUs (AMD EPYC).", "Together these used 2.5 vCPU-hours."]}}